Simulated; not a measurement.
{"formula": "Ca6AuN3Br2", "space_group": "P-3m1", "property": "spin–orbit splittings at the band edges", "method": {"name": "r²SCAN with spin–orbit coupling", "program": "dft", "known_error": "In our tests on 11 semiconductors with no atom heavier than tellurium, r²SCAN's split-off energies were typically 5% under the measured ones (in Carrier and Wei, arXiv:cond-mat/0403409), while its gaps are usually too narrow, and its spin splittings have had only one test against measurement (Sakano et al., arXiv:1205.3005)."}, "notes": ["The bands, and so the gap, were made self-consistent with spin–orbit coupling, with no atom moved.", "The crystal has an inversion, which with time reversal keeps every level twofold, so no band's spins are split.", "The remaining notes are on the crystal's structure and ground state.", "In our tests on compounds of Rh, Ir, Pd, Pt or Au with oxygen or a halogen, the gap in r²SCAN was typically 30 to 50% narrower than HSE06's, which may itself be too wide."], "structure": {"cell": {"a": 3.682, "c": 20.748}, "sites": [["Ca", "2c", 0, 0, 0.2271], ["Ca", "2d", "1/3", "2/3", 0.1095], ["Ca", "2d", "1/3", "2/3", 0.5586], ["Au", "1a", 0, 0, 0], ["N", "1b", 0, 0, 0.5], ["N", "2d", "1/3", "2/3", 0.8309], ["Br", "2d", "1/3", "2/3", 0.3343]], "relaxed_in": "r²SCAN", "starting_structure": "a calculated one, made by putting other elements into a structure from the Materials Project or the Crystallography Open Database and relaxing it with the learned potential PET-OMat"}, "values": {"r²SCAN_gap_without_the_coupling_eV": 1.17, "r²SCAN_gap_with_the_coupling_eV": 1.07, "valence_top_at": "L", "conduction_bottom_at": "L", "valence_spin_splitting_meV": 0, "valence_spin_splitting_coefficient_α_eV_Å": 0, "conduction_spin_splitting_meV": 0, "conduction_spin_splitting_coefficient_α_eV_Å": 0}, "ground_state": {"method": "r²SCAN", "program": "dft", "energy_above_hull_meV_per_atom": 7, "magnetic_order": "none"}, "notes_on_the_results": {"notes": ["Without the coupling, neither edge is a threefold level that lies clear of the other bands, so no split-off energy is given."]}, "run_times": {"this_property": ["r²SCAN+SOC single point with band energies (12 atoms, 36 k-points, with a search for the band edges over many further k-points): 18 s on 16 vCPUs (AMD EPYC)."]}}